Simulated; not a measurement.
{"formula": "Y4Sc3S8", "space_group": "C2/m", "property": "Bader charges", "method": {"name": "r²SCAN, with Bader's analysis of the density", "program": "our DFT code", "known_error": "In our tests on over 100 crystals, our DFT code's and VASP's mean charges of an element differed by 0.01 e in the median, and by about 0.3 e at most, in perchlorates, where our DFT code's match a calculation with all the electrons."}, "notes": ["Sites are numbered by element in the order of the structure's list, and are given only where an element's atoms differ by 0.05 e or more.", "A Bader charge is not an oxidation state: in a salt it's usually smaller, and in an alloy it also counts how the atoms share the space.", "Our own script averages the atoms' charges, and gives any maximum of the density on a bond between two like atoms of a non-metal or metalloid to those atoms.", "Electrons between the atoms, as in an electride, count as an atom's unless the density has a maximum there."], "values": {"mean_charges_e": {"Y": 1.83, "Sc": 1.67, "S": -1.54}, "charges_of_unlike_sites_e": {"S1": -1.51, "S2": -1.66, "S3": -1.5, "S4": -1.5}, "mean_basin_volumes_Å3": {"Y": 14.4, "Sc": 11.4, "S": 27.6}}, "structure": {"cell": {"a": 10.773, "b": 10.768, "c": 7.582, "beta": 134.7}, "sites": [["Y", "2a", 0, 0, 0], ["Y", "2d", 0, 0.5, 0.5], ["Y", "4e", 0.25, 0.25, 0], ["Sc", "2c", 0, 0, 0.5], ["Sc", "4f", 0.25, 0.25, 0.5], ["S", "4g", 0, 0.2533, 0], ["S", "4h", 0, 0.2449, 0.5], ["S", "4i", 0.248, 0, 0.5066], ["S", "4i", 0.2478, 0, 0.9894]], "relaxed_in": "r²SCAN", "starting_structure": "a calculated one from the Alexandria database"}, "ground_state": {"method": "r²SCAN", "program": "our DFT code", "energy_above_hull_meV_per_atom": 39, "magnetic_order": "none"}, "run_times": {"this_property": ["Our DFT code, r²SCAN single point with Bader charges (15 atoms, 300 k-points): 19 s on 16 vCPUs (AMD EPYC)."]}}